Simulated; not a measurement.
{"material": "amorphous Si₁O₀.₄₄N₁.₀₄ on monolayer WSe₂", "family": "amorphous insulators on monolayer channels", "design": {"channel": "WSe2", "host": "Si", "guest": null, "share": 0.1, "nitrogen": 0.7}, "what": "one periodic stack of amorphous Si₁O₀.₄₄N₁.₀₄ and monolayer WSe₂, with two interfaces", "formula": "W12H8N66O29Se24Si62", "method": "A stack is periodic, with one perfect trigonal prismatic sheet of 12 formula units between the two faces of a film of the insulator. The film was melted and quenched alone by the learned potential PET-MAD, with every mass set to 25 u, and four hydrogens on each face, which extra anions balance (two H₂O in an oxide). Restraints kept it within 21 Å, the anions apart, and each hydrogen on an anion near its face. That potential, with D3's dispersion, laid the sheet on the film and set the stack's height. Then r²SCAN+rVV10 relaxed its atoms for up to about eight steps at Γ, and r²SCAN at one other k-point lined up the sheet and the film's middle by the potentials at their atoms. The insulator's edges are medians over 5 cells of the glass alone, which PET-MAD quenched and r²SCAN relaxed. They are from PBE0 with 1/ε∞ of exact exchange, in one snapshot of PET-MAD's zero-point and 300 K vibrations. The sheet is cut from the 2H crystal, as r²SCAN+rVV10 relaxes that. Its edges are the free sheet's in HSE06, each moved as spin–orbit coupling moves r²SCAN's. The code is our DFT code, but for the crystal, the spin–orbit shifts and the glass's ε∞, which are VASP's.", "check_against_measurements": {"summary": "This method failed its check, against 20 barriers for holes by photoemission on MoS₂ and WS₂ of one or more layers. A change of insulator was 1.31 eV off (root mean square), where 0.5 was allowed and predicting no change gives 1.28. The values were 1.0 eV off, and the worst, one each of TiO₂ and ZnO, 2.5 eV. Three changes of channel on silica were 0.95 eV off, against 0.57. Six conduction edges by internal photoemission were from 0.4 eV too low to 1.4 eV too high. These figures are from before hydrogen was tethered to the anions in the melt. The channel's gap, which the barrier for electrons subtracts, is unchecked, as are the density, the permittivity and the bonds.", "properties": {}}, "caveats": ["The barriers rest on the dipoles of the film's faces, which the potential and the assumed amount of hydrogen set, and the standard errors leave that out. The potential feels no long-range field, and nothing keeps a film unpolarised. So a stack's barriers are for the film's middle, between faces whose own can differ by 2 eV. An insulator that is grown on a sheet may meet it quite differently, and its screening of the sheet's gap isn't included.", "A stack has a gap if r²SCAN gives it over 0.3 eV at its one k-point. The others are averaged in, and the mean is unsound if they are the majority.", "By our own rule, a cell is partly crystallised if its cations' strongest Bragg peak is over half a perfect crystal's. Glassy ones have 0.15 to 0.4 of it, and some lie between.", "The hybrid's gaps of these glasses can miss those of real films by about 2 eV either way. Silica's is 9.9 eV against a measured 8.9 (Afanas'ev and Stesmans, 2000).", "The quick quench leaves defects in some films, such as molecules of water, or silicon with under four anions."], "this_stack": {"electron_barrier_ev": 1.858, "hole_barrier_ev": 2.168, "r2scan_gap_at_one_k_point_ev": 0.015}, "mean_of_all_stacks": {"electron_barrier_ev": 1.831, "hole_barrier_ev": 2.195, "percent_with_a_gap": 56.25}, "partly_crystallised": false, "strongest_bragg_peak_of_the_cations": 0.177, "closest_pair_across_without_hydrogen": {"atoms": "Se–O", "angstrom": 2.9}, "hydrogens_on_no_anion": 0, "oxygens_with_two_or_more_hydrogens": 0, "silicons_with_under_four_anions": 5, "quench_ps": 14.1, "structure_from_learned_potential": {"lattice_angstrom": [[11.424, 0.0, 0.0], [-5.712, 9.894, 0.0], [0.0, 0.0, 26.578]], "sites_fractional": [["W", 0.1308, 0.6549, 0.06], ["Se", 0.7985, 0.3211, 0.9955], ["Se", 0.7961, 0.3184, 0.1197], ["W", 0.2971, 0.9867, 0.0585], ["Se", 0.9661, 0.6546, 0.9961], ["Se", 0.9635, 0.6543, 0.1218], ["W", 0.1309, 0.1533, 0.0599], ["Se", 0.7977, 0.82, 0.9966], ["Se", 0.7998, 0.8221, 0.122], ["W", 0.2975, 0.4878, 0.0609], ["Se", 0.9661, 0.1549, 0.9964], ["Se", 0.9641, 0.1547, 0.1219], ["W", 0.4652, 0.8217, 0.06], ["Se", 0.1319, 0.489, 0.998], ["Se", 0.1289, 0.4871, 0.1228], ["W", 0.4658, 0.321, 0.0597], ["Se", 0.1315, 0.9884, 0.9958], ["Se", 0.1315, 0.9868, 0.122], ["W", 0.6324, 0.6547, 0.0602], ["Se", 0.2988, 0.321, 0.9989], ["Se", 0.2984, 0.3202, 0.1228], ["W", 0.7988, 0.9877, 0.0591], ["Se", 0.4637, 0.6538, 0.9987], ["Se", 0.4658, 0.6553, 0.1232], ["W", 0.6309, 0.1528, 0.0577], ["Se", 0.2982, 0.8198, 0.9967], ["Se", 0.2983, 0.8222, 0.1223], ["W", 0.7987, 0.4877, 0.0588], ["Se", 0.4642, 0.1548, 0.9957], ["Se", 0.4642, 0.1523, 0.1201], ["W", 0.9656, 0.8215, 0.0588], ["Se", 0.6313, 0.4882, 0.997], ["Se", 0.6333, 0.4875, 0.1223], ["W", 0.9644, 0.3208, 0.0589], ["Se", 0.6314, 0.9857, 0.9961], ["Se", 0.6329, 0.9894, 0.1218], ["Si", 0.0734, 0.2991, 0.5661], ["Si", 0.2725, 0.7451, 0.8153], ["N", 0.5869, 0.7417, 0.3344], ["Si", 0.1976, 0.6574, 0.3096], ["Si", 0.3533, 0.8924, 0.3821], ["N", 0.3645, 0.1113, 0.5118], ["N", 0.2596, 0.8331, 0.3291], ["Si", 0.1344, 0.2451, 0.4423], ["N", 0.2995, 0.988, 0.7016], ["O", 0.3929, 0.3471, 0.7838], ["Si", 0.6755, 0.7093, 0.3797], ["Si", 0.0231, 0.7629, 0.822], ["N", 0.5205, 0.3602, 0.3662], ["N", 0.5428, 0.1932, 0.6702], ["N", 0.865, 0.9206, 0.5186], ["Si", 0.9586, 0.4655, 0.5211], ["Si", 0.9573, 0.3549, 0.8216], ["Si", 0.7282, 0.6956, 0.2804], ["Si", 0.5102, 0.8323, 0.3199], ["N", 0.1299, 0.728, 0.7182], ["Si", 0.5846, 0.9483, 0.4391], ["N", 0.7038, 0.9677, 0.7266], ["Si", 0.2833, 0.9958, 0.7672], ["Si", 0.7518, 0.8643, 0.764], ["N", 0.1319, 0.9068, 0.4874], ["N", 0.5921, 0.1741, 0.3334], ["Si", 0.8352, 0.638, 0.5541], ["O", 0.6803, 0.6101, 0.5497], ["N", 0.7932, 0.4088, 0.7113], ["N", 0.1672, 0.3313, 0.6224], ["N", 0.8947, 0.47, 0.2141], ["Si", 0.4548, 0.0931, 0.4658], ["Si", 0.8969, 0.5685, 0.2615], ["Si", 0.9746, 0.7938, 0.6118], ["Si", 0.1908, 0.6451, 0.4548], ["N", 0.8517, 0.3277, 0.3822], ["N", 0.0621, 0.4698, 0.6831], ["N", 0.0732, 0.9239, 0.277], ["Si", 0.8455, 0.1139, 0.7522], ["O", 0.3689, 0.5217, 0.8212], ["O", 0.9618, 0.0241, 0.3392], ["N", 0.7994, 0.2287, 0.2789], ["N", 0.6042, 0.218, 0.5718], ["N", 0.8703, 0.3453, 0.8741], ["N", 0.3498, 0.455, 0.3435], ["Si", 0.303, 0.8403, 0.7146], ["N", 0.9, 0.6541, 0.7763], ["N", 0.5513, 0.5933, 0.4207], ["O", 0.4246, 0.8226, 0.6885], ["N", 0.1464, 0.1363, 0.836], ["Si", 0.2331, 0.4658, 0.7837], ["O", 0.9439, 0.1479, 0.5725], ["N", 0.5649, 0.5475, 0.2747], ["N", 0.5017, 0.8965, 0.3818], ["Si", 0.621, 0.1048, 0.2768], ["Si", 0.6298, 0.1532, 0.6272], ["Si", 0.367, 0.1212, 0.6623], ["Si", 0.0222, 0.9954, 0.8127], ["O", 0.7344, 0.0878, 0.4391], ["Si", 0.7634, 0.2478, 0.437], ["N", 0.9176, 0.9128, 0.6194], ["Si", 0.7982, 0.8481, 0.6645], ["Si", 0.2945, 0.4473, 0.4863], ["N", 0.3139, 0.6021, 0.4603], ["N", 0.2406, 0.6129, 0.7705], ["N", 0.5736, 0.9462, 0.2754], ["Si", 0.6422, 0.3655, 0.6827], ["Si", 0.4251, 0.4332, 0.3922], ["N", 0.0854, 0.6283, 0.5048], ["N", 0.3597, 0.6804, 0.298], ["Si", 0.1797, 0.9069, 0.4287], ["O", 0.6825, 0.4469, 0.6286], ["Si", 0.0295, 0.4112, 0.381], ["O", 0.5619, 0.3671, 0.5123], ["Si", 0.762, 0.2998, 0.3289], ["N", 0.9574, 0.8522, 0.8509], ["O", 0.6094, 0.0055, 0.6328], ["Si", 0.3816, 0.4638, 0.8793], ["Si", 0.7269, 0.2491, 0.8403], ["N", 0.7539, 0.4329, 0.2982], ["Si", 0.3056, 0.2197, 0.8279], ["N", 0.8117, 0.8482, 0.4127], ["Si", 0.7716, 0.8737, 0.4712], ["Si", 0.1085, 0.3457, 0.6846], ["N", 0.6797, 0.3578, 0.8063], ["Si", 0.7712, 0.3266, 0.2359], ["N", 0.5872, 0.1218, 0.8683], ["Si", 0.8278, 0.48, 0.7709], ["N", 0.7974, 0.8622, 0.264], ["O", 0.3929, 0.329, 0.8746], ["O", 0.3991, 0.751, 0.8493], ["Si", 0.4667, 0.2345, 0.5541], ["O", 0.5134, 0.6115, 0.8891], ["N", 0.2304, 0.3798, 0.731], ["Si", 0.5135, 0.2093, 0.3799], ["O", 0.1221, 0.0779, 0.5572], ["N", 0.1183, 0.8463, 0.5766], ["Si", 0.4874, 0.6572, 0.4653], ["Si", 0.5012, 0.6931, 0.8374], ["O", 0.339, 0.089, 0.6005], ["Si", 0.632, 0.4764, 0.3207], ["O", 0.0626, 0.2981, 0.4023], ["Si", 0.5884, 0.9007, 0.6784], ["O", 0.9581, 0.734, 0.6673], ["Si", 0.7402, 0.3701, 0.5916], ["N", 0.0513, 0.6698, 0.2907], ["O", 0.1074, 0.4965, 0.3307], ["N", 0.3089, 0.3463, 0.4394], ["Si", 0.5261, 0.3092, 0.779], ["N", 0.9734, 0.4755, 0.7798], ["O", 0.8657, 0.3405, 0.4816], ["O", 0.007, 0.1173, 0.2462], ["O", 0.644, 0.8063, 0.651], ["O", 0.0248, 0.4097, 0.5617], ["O", 0.0612, 0.083, 0.4314], ["N", 0.3904, 0.1451, 0.7988], ["N", 0.6114, 0.1957, 0.225], ["Si", 0.5322, 0.4757, 0.5401], ["O", 0.1084, 0.3708, 0.8225], ["N", 0.4183, 0.3473, 0.5793], ["Si", 0.4471, 0.5861, 0.3088], ["O", 0.4888, 0.9735, 0.4779], ["Si", 0.326, 0.3459, 0.6293], ["N", 0.36, 0.0467, 0.4063], ["N", 0.9389, 0.2263, 0.7039], ["N", 0.8175, 0.2082, 0.7951], ["O", 0.8325, 0.6633, 0.2474], ["N", 0.8959, 0.0122, 0.7845], ["O", 0.2495, 0.4382, 0.9099], ["N", 0.8443, 0.4909, 0.5528], ["N", 0.4453, 0.5464, 0.5161], ["N", 0.2433, 0.7982, 0.4283], ["N", 0.5535, 0.3996, 0.7246], ["Si", 0.9876, 0.7699, 0.7277], ["Si", 0.1057, 0.8291, 0.3193], ["Si", 0.0509, 0.7569, 0.5201], ["Si", 0.3848, 0.3743, 0.7161], ["Si", 0.2131, 0.0053, 0.5457], ["N", 0.1429, 0.314, 0.5052], ["Si", 0.9581, 0.0143, 0.5655], ["Si", 0.0975, 0.5733, 0.7357], ["N", 0.1382, 0.732, 0.8453], ["N", 0.7969, 0.2853, 0.6296], ["N", 0.3129, 0.2313, 0.6761], ["N", 0.6044, 0.8258, 0.4689], ["Si", 0.8902, 0.3471, 0.6841], ["O", 0.4194, 0.4778, 0.6656], ["N", 0.6312, 0.7613, 0.8019], ["N", 0.0713, 0.8805, 0.3794], ["O", 0.0724, 0.529, 0.4212], ["Si", 0.976, 0.9588, 0.3906], ["N", 0.0974, 0.912, 0.7736], ["N", 0.3428, 0.8862, 0.7773], ["N", 0.5978, 0.2191, 0.4362], ["Si", 0.9597, 0.9827, 0.2801], ["N", 0.8329, 0.8111, 0.7204], ["N", 0.7471, 0.6401, 0.3429], ["H", 0.733, 0.9002, 0.2643], ["H", 0.9583, 0.1649, 0.2532], ["H", 0.0764, 0.8916, 0.2416], ["H", 0.5318, 0.1907, 0.2069], ["H", 0.877, 0.8165, 0.874], ["H", 0.4988, 0.0797, 0.849], ["H", 0.1665, 0.3881, 0.8906], ["H", 0.5997, 0.0473, 0.8832]]}, "structure_after_r2scan": {"lattice_angstrom": [[11.424, 0.0, 0.0], [-5.712, 9.894, 0.0], [0.0, 0.0, 26.578]], "sites_fractional": [["W", 0.0759, 0.6303, 0.0588], ["Se", 0.7444, 0.2973, 0.995], ["Se", 0.7459, 0.2983, 0.1192], ["W", 0.2424, 0.9621, 0.0591], ["Se", 0.9111, 0.6311, 0.995], ["Se", 0.9099, 0.6312, 0.1214], ["W", 0.0755, 0.1292, 0.0601], ["Se", 0.7427, 0.7964, 0.9961], ["Se", 0.7449, 0.7976, 0.1221], ["W", 0.2431, 0.4624, 0.0597], ["Se", 0.9107, 0.1296, 0.9959], ["Se", 0.9088, 0.1309, 0.122], ["W", 0.4116, 0.7987, 0.0599], ["Se", 0.0792, 0.4652, 0.9956], ["Se", 0.0769, 0.4643, 0.122], ["W", 0.4119, 0.2975, 0.0598], ["Se", 0.0776, 0.9651, 0.996], ["Se", 0.0759, 0.9622, 0.1225], ["W", 0.5767, 0.631, 0.0597], ["Se", 0.2432, 0.294, 0.9982], ["Se", 0.2439, 0.2962, 0.123], ["W", 0.7431, 0.9632, 0.059], ["Se", 0.4096, 0.6312, 0.9978], ["Se", 0.41, 0.6304, 0.1229], ["W", 0.5764, 0.1302, 0.0583], ["Se", 0.2446, 0.797, 0.9962], ["Se", 0.2426, 0.796, 0.1223], ["W", 0.7447, 0.4651, 0.0582], ["Se", 0.4091, 0.1302, 0.996], ["Se", 0.4097, 0.1289, 0.1216], ["W", 0.9113, 0.7978, 0.0584], ["Se", 0.5759, 0.4645, 0.9962], ["Se", 0.5792, 0.4648, 0.1224], ["W", 0.9131, 0.2987, 0.058], ["Se", 0.5766, 0.9632, 0.9959], ["Se", 0.5783, 0.9658, 0.1224], ["Si", 0.0871, 0.3088, 0.566], ["Si", 0.2816, 0.7454, 0.8151], ["N", 0.599, 0.7521, 0.3366], ["Si", 0.209, 0.666, 0.3113], ["Si", 0.3645, 0.9016, 0.3833], ["N", 0.3773, 0.1266, 0.5111], ["N", 0.2704, 0.8408, 0.3303], ["Si", 0.1484, 0.2551, 0.4429], ["N", 0.3076, 0.9893, 0.7009], ["O", 0.402, 0.3466, 0.7836], ["Si", 0.6905, 0.7212, 0.3808], ["Si", 0.0318, 0.7622, 0.8213], ["N", 0.534, 0.3715, 0.3668], ["N", 0.5526, 0.1915, 0.6685], ["N", 0.8786, 0.9237, 0.521], ["Si", 0.972, 0.4759, 0.5222], ["Si", 0.9681, 0.3476, 0.8189], ["Si", 0.7463, 0.706, 0.2799], ["Si", 0.5222, 0.8421, 0.3224], ["N", 0.1381, 0.7288, 0.7184], ["Si", 0.597, 0.9592, 0.4409], ["N", 0.7369, 0.9604, 0.7132], ["Si", 0.2886, 0.9946, 0.7667], ["Si", 0.7678, 0.8563, 0.7633], ["N", 0.1465, 0.9169, 0.4901], ["N", 0.6042, 0.1827, 0.3348], ["Si", 0.8447, 0.6456, 0.5548], ["O", 0.6939, 0.6221, 0.5542], ["N", 0.8024, 0.4031, 0.7116], ["N", 0.1836, 0.3417, 0.6215], ["N", 0.9037, 0.4738, 0.2143], ["Si", 0.4662, 0.1025, 0.466], ["Si", 0.9096, 0.5748, 0.2616], ["Si", 0.9936, 0.8142, 0.615], ["Si", 0.2031, 0.6555, 0.4559], ["N", 0.8629, 0.3375, 0.3837], ["N", 0.0714, 0.4708, 0.684], ["N", 0.0842, 0.9314, 0.2778], ["Si", 0.8657, 0.1114, 0.7471], ["O", 0.3807, 0.5242, 0.8202], ["O", 0.9737, 0.0339, 0.3397], ["N", 0.808, 0.2358, 0.28], ["N", 0.6178, 0.2268, 0.5695], ["N", 0.8752, 0.3278, 0.8708], ["N", 0.367, 0.4642, 0.3433], ["Si", 0.3125, 0.8424, 0.7133], ["N", 0.9064, 0.6503, 0.776], ["N", 0.5649, 0.6052, 0.4218], ["O", 0.4358, 0.8252, 0.6872], ["N", 0.1538, 0.1372, 0.8364], ["Si", 0.2445, 0.467, 0.7826], ["O", 0.9561, 0.1578, 0.5724], ["N", 0.5804, 0.5599, 0.2759], ["N", 0.5131, 0.9062, 0.3837], ["Si", 0.6303, 0.1117, 0.2781], ["Si", 0.6392, 0.1549, 0.624], ["Si", 0.3771, 0.123, 0.6614], ["Si", 0.0332, 0.9943, 0.8132], ["O", 0.7469, 0.0988, 0.4413], ["Si", 0.7749, 0.2579, 0.4385], ["N", 0.9316, 0.9249, 0.6228], ["Si", 0.8047, 0.8696, 0.6684], ["Si", 0.3076, 0.4591, 0.487], ["N", 0.3275, 0.6146, 0.4619], ["N", 0.2496, 0.6135, 0.7705], ["N", 0.5822, 0.9527, 0.2767], ["Si", 0.6522, 0.3629, 0.6829], ["Si", 0.4416, 0.4452, 0.3938], ["N", 0.0971, 0.6404, 0.5066], ["N", 0.3721, 0.6886, 0.3012], ["Si", 0.1903, 0.9164, 0.4297], ["O", 0.6951, 0.45, 0.63], ["Si", 0.0398, 0.4192, 0.3832], ["O", 0.5813, 0.3864, 0.5119], ["Si", 0.7739, 0.3094, 0.3299], ["N", 0.9653, 0.8507, 0.8505], ["O", 0.6162, 0.0049, 0.6279], ["Si", 0.393, 0.469, 0.8791], ["Si", 0.7319, 0.237, 0.8357], ["N", 0.7671, 0.4426, 0.2993], ["Si", 0.3134, 0.221, 0.8282], ["N", 0.8253, 0.8602, 0.4141], ["Si", 0.7863, 0.8858, 0.4729], ["Si", 0.1248, 0.3515, 0.6832], ["N", 0.6873, 0.35, 0.8057], ["Si", 0.7787, 0.3319, 0.2362], ["N", 0.5951, 0.1033, 0.8607], ["Si", 0.8346, 0.4765, 0.7709], ["N", 0.8107, 0.8718, 0.2643], ["O", 0.3991, 0.331, 0.8749], ["O", 0.4106, 0.7544, 0.8482], ["Si", 0.4864, 0.2511, 0.5511], ["O", 0.5254, 0.6169, 0.888], ["N", 0.2442, 0.3831, 0.7299], ["Si", 0.5265, 0.2198, 0.3805], ["O", 0.1358, 0.0899, 0.5594], ["N", 0.1344, 0.8604, 0.5799], ["Si", 0.5013, 0.6701, 0.4666], ["Si", 0.511, 0.695, 0.8361], ["O", 0.3493, 0.0924, 0.5999], ["Si", 0.6473, 0.4873, 0.3215], ["O", 0.074, 0.3054, 0.4032], ["Si", 0.5943, 0.8936, 0.6707], ["O", 0.9739, 0.7285, 0.6648], ["Si", 0.7525, 0.3759, 0.5918], ["N", 0.0633, 0.6771, 0.2913], ["O", 0.1204, 0.5069, 0.3339], ["N", 0.3222, 0.359, 0.4397], ["Si", 0.5327, 0.3049, 0.7792], ["N", 0.9819, 0.4737, 0.7806], ["O", 0.8757, 0.3502, 0.4839], ["O", 0.0234, 0.1274, 0.2462], ["O", 0.6496, 0.7988, 0.6447], ["O", 0.0386, 0.4203, 0.5625], ["O", 0.0766, 0.0926, 0.4321], ["N", 0.3956, 0.143, 0.7991], ["N", 0.6195, 0.2, 0.2259], ["Si", 0.5449, 0.4887, 0.5416], ["O", 0.1189, 0.3664, 0.8197], ["N", 0.4337, 0.3561, 0.5792], ["Si", 0.4648, 0.599, 0.3091], ["O", 0.4994, 0.9834, 0.4793], ["Si", 0.3405, 0.3519, 0.6291], ["N", 0.3704, 0.0556, 0.4073], ["N", 0.9558, 0.2269, 0.7006], ["N", 0.8299, 0.2023, 0.79], ["O", 0.8475, 0.6713, 0.2471], ["N", 0.9073, 0.0093, 0.7824], ["O", 0.2634, 0.451, 0.9095], ["N", 0.8582, 0.5035, 0.5546], ["N", 0.4587, 0.5576, 0.5169], ["N", 0.2533, 0.8071, 0.4293], ["N", 0.563, 0.3955, 0.725], ["Si", 0.9849, 0.7669, 0.727], ["Si", 0.1167, 0.8368, 0.32], ["Si", 0.0739, 0.7724, 0.5241], ["Si", 0.3969, 0.3755, 0.716], ["Si", 0.2318, 0.0226, 0.5486], ["N", 0.1568, 0.3239, 0.5057], ["Si", 0.9711, 0.0243, 0.5668], ["Si", 0.1066, 0.5741, 0.7361], ["N", 0.1464, 0.7307, 0.8446], ["N", 0.8073, 0.2864, 0.6281], ["N", 0.3242, 0.234, 0.6751], ["N", 0.6191, 0.8383, 0.471], ["Si", 0.9007, 0.3461, 0.6826], ["O", 0.4352, 0.4815, 0.6661], ["N", 0.6376, 0.7639, 0.7985], ["N", 0.0823, 0.8893, 0.3804], ["O", 0.0827, 0.5327, 0.4255], ["Si", 0.9886, 0.9692, 0.391], ["N", 0.1029, 0.9097, 0.7733], ["N", 0.3495, 0.8853, 0.7761], ["N", 0.6094, 0.2293, 0.4371], ["Si", 0.9733, 0.9931, 0.2804], ["N", 0.8449, 0.804, 0.7182], ["N", 0.7616, 0.6519, 0.3435], ["H", 0.7449, 0.9083, 0.2651], ["H", 0.9793, 0.1793, 0.2531], ["H", 0.0889, 0.9009, 0.2422], ["H", 0.541, 0.1907, 0.2054], ["H", 0.9054, 0.8269, 0.8811], ["H", 0.5027, 0.0692, 0.8452], ["H", 0.1784, 0.3739, 0.8992], ["H", 0.6049, 0.0262, 0.8744]]}, "definitions": "The barrier for holes is the channel's valence edge less the insulator's, and that for electrons is the insulator's conduction edge less the channel's. By our own rule, the glass's valence edge passes over one filled level for every 20 anions, which in oxides usually puts it 0.2 to 0.7 eV under the highest, and with nitrogen can put it further. Its conduction edge passes over up to as many empty levels that are spread over fewer than ten atoms.", "run_times": ["r²SCAN and HSE06 on the channel in our DFT code, 2 runs (3 to 12 atoms): 24 to 45 s each on 16 vCPUs (AMD EPYC, Intel Xeon).", "melt, quench and vibrations of the glass with PET-MAD, 6 runs (129 atoms): 2,822 to 3,154 s each on 4 vCPUs (AMD EPYC).", "r²SCAN relaxation of the glass in our DFT code, 5 runs (129 atoms): 83 to 142 s each on 16 vCPUs (AMD EPYC, Intel Xeon).", "levels of the glass in our DFT code, once with HSE06 and twice with dielectric-dependent PBE0, 5 runs (129 atoms): 141 to 441 s each on 16 vCPUs (AMD EPYC, Intel Xeon).", "r²SCAN relaxation of the glass in our DFT code, with no result: 363 s on 16 vCPUs (Intel Xeon).", "melt and quench of the film with PET-MAD, 16 runs (165 atoms): 932 to 2,882 s each on 4 vCPUs (AMD EPYC, Intel Xeon).", "relaxation of the sheet on the film with PET-MAD and D3, 16 runs (201 atoms): 125 to 1,617 s each on 4 vCPUs (AMD EPYC, Intel Xeon).", "r²SCAN+rVV10 relaxation of the stack in our DFT code, 16 runs (201 atoms): 74 to 192 s each on 16 vCPUs (AMD EPYC, Intel Xeon)."]}